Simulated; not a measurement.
{"series": "Guests put into the same voids of amorphous Ta₄₀W₃₅Si₂₅, in which only the guest changes", "guest": "V", "host": "amorphous Ta₄₀W₃₅Si₂₅", "what": "One extra V atom, put in turn into each cell's roomiest void and the roomiest that lies 4.5 Å or more from that, and the lowest way that was found out of the place in which it comes to rest. That can be the site of a host atom, which it has pushed away. These are single hops, often uphill or with neighbours moving too, and not a path across the film.", "method": "Plane-wave PAW DFT in our DFT code, in neutral cells at the host's own lattice, with a Gaussian smearing of 0.1 eV and no vibrational terms. r²SCAN relaxed the atoms to about 0.025 eV/Å, and ran climbing-image elastic bands to 0.06, at the one k-point (¼, ¼, ¼) and without the program's default test that a top has only one unstable direction. Its energies are single points with a search for lower electronic states, on a shifted 2×2×2 mesh, with a smooth cutoff centred on 510 eV, and are extrapolated to no smearing. PBEsol and RPBE have the same structures, scaled to the host's volume in that functional, with no relaxation or search of their own, so a very low barrier can come out negative. They start from r²SCAN's state, or for a foreign guest from V to Ni afresh, with a moment on it.", "search": "The learned potential PET-MAD-S 1.6 let the guest fall, up to six times, to any lower state that it found within 2 Å or behind a barrier under 0.3 eV. It then pulled it in up to 16 directions until it rested in a well 2 Å or more away, and relaxed up to six of those paths. r²SCAN ran up to four of the lowest. From r²SCAN's start, another learned potential then made bands to up to 32 points around the guest, and r²SCAN ran up to three of the lowest. Where r²SCAN met a lower start, both searches proposed again from there, for up to six rounds in all. r²SCAN's lowest band from the last start that moves the guest 1.8 Å or more is given, with any that ends in a well preferred. In 1 of the voids a like guest's result pointed to a much lower path or site, so its path, or its whole structure with this guest in its place, was tried too, with more rounds from any lower start. ", "definitions": "The solution energy is the cell's with the guest, less the host's and that of an atom of the guest's element. Where the host relaxed to a lower state once the guest was taken out, that state is the reference (host_settled_by_eV). The barrier is the path's top over its start, and the top over the element is the sum of those two. Any settling of the glass along the path counts in its top and end. An element's reference is its crystal, relaxed in each functional: body-centred cubic V. A rate is (kT/h) exp(−barrier/kT), with that prefactor assumed, for a guest that is already at the start. It ignores the hop back, and so is no rate of diffusion. Neighbours lie within 0.45 Å of the sum of the two covalent radii. Charges and volumes are Bader's, and are null where the program warned of unstable basins at or beside the guest, and for Be, whose charges proved erratic. Moments are Hirshfeld's, and in a host that is otherwise no magnet a small one on the cell alone may be an artefact. atoms_near lists those within 3.6 Å of the guest, by their x, y and z from it in Å. band is at the one k-point, and gives each image's distance of the guest from its start in Å, and its energy in eV. Of the other bands, an unfinished one was usually stopped as too high, so its top is no saddle, and one to no well ends under 0.05 eV below its top. band's_warnings are the program's own codes. estimated_change_at_a_relaxed_volume_eV comes from the pressures and the bulk modulus, and isn't included in any value.", "lab_check": "This missed its check. It rests on three loose measurements of Cu's activation energy, with a mark of 25% on average. The last probably includes the energy of solution, and our mean top over the element is 58% under it. We found no value that we could use for amorphous Ta–N, Ta–Si–N, Ti–Si–N, W–N or a carbide. In 32 scored cases in metallic glasses the same barrier was on average 53% off, and too low in all. So these single hops' barriers and rates shouldn't be taken for those of long-range diffusion. No solution energy was checked.", "known_errors": "Sites differ, so in nitrides and carbides a case's mean solution energy has a standard error of about 0.24 eV (34% of its typical size), and its mean barrier one of 0.23 eV (18%). In other hosts those are 0.16 eV (26%) and 0.18 eV (16%). A missed path leaves a barrier too high, and a missed site leaves a solution energy too high and usually its barrier too low. A settling of the glass that no run exposed counts as binding, and leaves a solution energy too low. The later rounds of the search lowered the first round's top by over 0.1 eV in 161 of 791 voids. In 5% of hops the motion across the top is chiefly the host's, so the barrier of the guest's own step may differ. In 15 cases, a search twice as hard from another seed moved 90 solution energies by a mean of 0.24 eV (31% of their mean size): 22 down and 14 up by over 0.1 eV, and at worst by 2.0. It moved 88 barriers by a mean of 0.29 eV (22% of their mean size): 22 down and 24 up by over 0.1 eV, and at worst by 2.5. It moved those 15 cases' mean barriers by a mean of 0.16 eV (12% of their mean size). Going from the one k-point to the mesh moved 1309 barriers of voids and vacancies by a mean of 0.05 eV (5% of their mean size), and a 3×3×3 mesh then moved 16 voids' barriers by a mean of 0.02 eV (1% of their mean size). VASP's r²SCAN, on the same structures, differed from 23 barriers by a mean of 0.005 eV (0.5% of their mean size). The test of a top's order left 13 voids' barriers unchanged, 12 of them in metallic glasses. Three more, in trial cells of nitrides, gave no comparison, as the repeat found a lower start. No larger cell was tried.", "the_host": {"cells": "3 periodic cells with no surface, chosen from four or five for a low energy and no strong Bragg peak, though so small a cell can be partly ordered or demixed. Learned potentials quenched them from the melt (NEP89, under 1 GPa, at about 4 and 60 K/ps). The learned PET-MAD-S 1.6 annealed each briefly and kept whichever of 570 or more local disturbances, swaps of unlike atoms among them, lowered it, and r²SCAN relaxed it to about zero stress. Such a glass can still settle further, and a deposited film can be more porous, less pure or crystalline.", "atoms_in_a_cell": {"Si": 25, "Ta": 40, "W": 35}, "in_r²SCAN_without_spin": {"density_g_cm3": 14.7, "one_cell's_rough_bulk_modulus_GPa": 240, "states_at_the_Fermi_level_per_eV_and_atom": 0.52, "mean_Bader_charges_e": {"Si": -0.92, "Ta": 0.78, "W": -0.23}}}, "over_the_voids": {"solution_energy_eV": {"count": 6, "mean": {"r²SCAN": 0.53, "PBEsol": 0.5, "RPBE": 0.57}, "r²SCAN's_range": [0.06, 1.45], "r²SCAN's_standard_error": 0.21, "methods'_agreement_beyond_0.05_eV": {"on_each_member's_sign": {"agree": 6, "disagree": 0}, "on_each_pair's_order": {"agree": 13, "disagree": 0, "too_close_to_tell": 2}}}, "barrier_eV": {"count": 6, "mean": {"PBEsol": 1.21, "RPBE": 1.13}, "r²SCAN's_range": [0.67], "r²SCAN's_standard_error": 0.25, "methods'_agreement_beyond_0.05_eV": {"on_each_member's_sign": {"agree": 6, "disagree": 0}, "on_each_pair's_order": {"agree": 13, "disagree": 0, "too_close_to_tell": 2}}}, "top_over_the_element_eV": {"count": 6, "mean": {"r²SCAN": 1.77, "PBEsol": 1.71, "RPBE": 1.7}, "r²SCAN's_range": [0.88], "r²SCAN's_standard_error": 0.28, "methods'_agreement_beyond_0.05_eV": {"on_each_member's_sign": {"agree": 6, "disagree": 0}, "on_each_pair's_order": {"agree": 15, "disagree": 0}}}}, "voids": [{"cell": 1, "solution_energy_eV": {"r²SCAN": 0.21, "PBEsol": 0.3, "RPBE": 0.33}, "barrier_eV": {"r²SCAN": 0.68, "PBEsol": 0.64, "RPBE": 0.63}, "top_over_the_element_eV": {"r²SCAN": 0.88, "PBEsol": 0.94, "RPBE": 0.96}, "end_over_start_eV": {"r²SCAN": -0.09, "PBEsol": -0.07, "RPBE": -0.11}, "log10_of_the_hop's_rate_per_s": {"100 °C": {"r²SCAN": 3.7, "PBEsol": 4.3, "RPBE": 4.4, "spread": 0.7}, "400 °C": {"r²SCAN": 8.1, "PBEsol": 8.4, "RPBE": 8.4, "spread": 0.3}}, "in_r²SCAN": {"start's_distance_from_the_void_Å": 0.7, "at_the_start": {"neighbours": {"Si": {"count": 3, "shortest_Å": 2.3, "mean_Å": 2.5}, "Ta": {"count": 6, "shortest_Å": 2.57, "mean_Å": 3.01}, "W": {"count": 3, "shortest_Å": 2.48, "mean_Å": 2.61}}, "volume_Å³": 10.6, "moment_μB": 0.0, "atoms_near": "Si 1.38 1.83 0.15; Si -0.48 -2.31 -0.26; W -2.38 -0.63 -0.25; W -0.85 0.12 -2.36; Ta 2.33 -0.83 0.71; Ta -1.27 2.35 0.23; W 0.94 0.96 2.49; Si -1.86 0.45 2.09; Ta -0.52 -1.72 2.37; Ta 1.23 -1.79 -2.18; Ta 2.58 0.68 -1.99; Ta 0.41 2.63 -2.11"}, "host_atoms_displaced_over_1_Å_at_the_start": {}, "rise_in_the_cell's_pressure_on_insertion_GPa": 1.75, "estimated_change_at_a_relaxed_volume_eV": {"solution_energy": -0.06, "barrier": -0.02}, "at_the_top": {"neighbours": {"Si": {"count": 3, "shortest_Å": 2.38, "mean_Å": 2.6}, "Ta": {"count": 6, "shortest_Å": 2.51, "mean_Å": 3.04}, "W": {"count": 3, "shortest_Å": 2.41, "mean_Å": 2.65}}, "charge_e": 0.49, "volume_Å³": 11.3, "moment_μB": 0.0, "atoms_near": "Si 1.31 1.99 0.05; W -2.40 0.08 -0.25; Si -1.19 -2.11 -0.02; Ta 2.35 -0.49 0.75; W -0.80 0.59 -2.39; Ta 1.18 -1.42 -2.08; Ta -0.52 -1.34 2.43; W 0.95 1.30 2.48; Si -1.85 0.90 2.20; Ta -1.32 2.71 0.24; Ta 2.62 1.03 -2.02"}, "moving_most_across_the_top": "Si, 2.4 Å from the guest", "at_the_end": {"neighbours": {"Si": {"count": 4, "shortest_Å": 2.37, "mean_Å": 2.39}, "Ta": {"count": 5, "shortest_Å": 2.51, "mean_Å": 2.88}, "W": {"count": 3, "shortest_Å": 2.66, "mean_Å": 3.03}}, "charge_e": 0.63, "volume_Å³": 10.2, "moment_μB": 0.0}, "jump_Å": 3.5, "neighbours_left_behind": 8, "other_atoms_that_moved_over_1_Å": ["Si 1.1"], "band": [[0.0, 0.0], [0.4, 0.76], [0.7, 0.51], [1.1, 0.5], [1.8, 0.39], [2.3, 0.23], [2.8, 0.15], [3.1, 0.36], [3.2, 0.55], [3.4, 0.18], [3.5, -0.19]], "other_bands'_tops_eV": ["0.76", "0.77", "3.06 (unfinished)"], "moved_with_spin": false, "rise_in_the_cell's_pressure_from_start_to_top_GPa": 0.23}}, {"cell": 1, "doubts": ["Some of these results are doubtful; see the notes after them."], "solution_energy_eV": {"r²SCAN": 0.06, "PBEsol": 0.1, "RPBE": 0.15}, "barrier_eV": {"r²SCAN": 1.11, "PBEsol": 1.04, "RPBE": 1.05}, "top_over_the_element_eV": {"r²SCAN": 1.17, "PBEsol": 1.14, "RPBE": 1.2}, "end_over_start_eV": {"r²SCAN": -0.67, "PBEsol": -0.56, "RPBE": -0.47}, "log10_of_the_hop's_rate_per_s": {"100 °C": {"r²SCAN": -2.1, "PBEsol": -1.2, "RPBE": -1.3, "spread": 0.9}, "400 °C": {"r²SCAN": 4.9, "PBEsol": 5.3, "RPBE": 5.3, "spread": 0.4}}, "in_r²SCAN": {"start's_distance_from_the_void_Å": 0.6, "at_the_start": {"neighbours": {"Si": {"count": 3, "shortest_Å": 2.29, "mean_Å": 2.36}, "Ta": {"count": 4, "shortest_Å": 2.44, "mean_Å": 2.78}, "W": {"count": 5, "shortest_Å": 2.76, "mean_Å": 2.97}}, "charge_e": 0.58, "volume_Å³": 10.3, "moment_μB": 0.0, "atoms_near": "Si 0.03 -1.42 1.80; Si -0.94 -1.51 -1.50; Ta 1.46 1.56 -1.17; Si -0.51 2.36 0.48; Ta -1.83 1.12 -1.57; W -2.09 0.77 1.63; W 1.91 -1.27 -1.68; W 0.37 1.07 2.71; Ta 2.56 -0.81 1.21; W -2.40 -1.63 0.69; Ta 0.59 -3.01 -0.16; Si 2.42 1.81 1.26; W 0.02 -0.08 -3.30"}, "host_atoms_displaced_over_1_Å_at_the_start": {}, "rise_in_the_cell's_pressure_on_insertion_GPa": 1.51, "estimated_change_at_a_relaxed_volume_eV": {"solution_energy": -0.05, "barrier": -0.01}, "at_the_top": {"neighbours": {"Si": {"count": 3, "shortest_Å": 2.3, "mean_Å": 2.4}, "Ta": {"count": 4, "shortest_Å": 2.5, "mean_Å": 2.81}, "W": {"count": 5, "shortest_Å": 2.71, "mean_Å": 2.94}}, "charge_e": 0.58, "volume_Å³": 10.4, "moment_μB": 0.0, "atoms_near": "Si 0.14 -1.52 1.73; Si -0.75 -1.54 -1.59; Ta 1.56 1.56 -1.18; Si -0.54 2.49 0.38; Ta -1.76 1.03 -1.68; W -2.17 -1.51 0.59; W -2.08 0.93 1.59; W 0.45 1.08 2.62; Ta 2.57 -0.82 1.07; W 2.01 -1.27 -1.73; Ta 0.66 -3.13 -0.27; Si 2.59 1.82 1.18; W 0.11 -0.01 -3.40"}, "moving_most_across_the_top": "Si, 5.3 Å from the guest", "at_the_end": {"neighbours": {"Si": {"count": 3, "shortest_Å": 2.46, "mean_Å": 2.64}, "Ta": {"count": 5, "shortest_Å": 2.62, "mean_Å": 2.82}, "W": {"count": 3, "shortest_Å": 2.57, "mean_Å": 2.96}}, "charge_e": 0.59, "volume_Å³": 11.4, "moment_μB": 0.0}, "jump_Å": 2.85, "neighbours_left_behind": 7, "other_atoms_that_moved_over_1_Å": ["Ta 1.8", "Si 1.7", "W 1.0"], "band": [[0.0, 0.0], [0.0, 0.26], [0.1, 0.4], [0.1, 1.05], [0.1], [0.2, 0.77], [0.4, 0.5], [1.1, 0.7], [1.9, 0.46], [2.6, -0.18], [2.9, -0.55]], "other_bands'_tops_eV": ["1.84", "1.84", "2.36 (unfinished)", "2.41 (unfinished)"], "moved_with_spin": false, "rise_in_the_cell's_pressure_from_start_to_top_GPa": 0.14}, "notes_on_the_results": {"doubts": ["The motion across the top is chiefly that of other atoms, so the barrier of the hopping atom's own step may differ."]}}, {"cell": 2, "solution_energy_eV": {"r²SCAN": 0.61, "PBEsol": 0.64, "RPBE": 0.65}, "barrier_eV": {"PBEsol": 2.13, "RPBE": 1.94}, "top_over_the_element_eV": {"PBEsol": 2.77, "RPBE": 2.59}, "end_over_start_eV": {"PBEsol": 1.85, "RPBE": 1.72}, "log10_of_the_hop's_rate_per_s": {"100 °C": {"r²SCAN": -16.9, "PBEsol": -15.9, "RPBE": -13.3, "spread": 3.6}, "400 °C": {"r²SCAN": -3.4, "PBEsol": -2.8, "RPBE": -1.4, "spread": 2.0}}, "in_r²SCAN": {"start's_distance_from_the_void_Å": 0.8, "at_the_start": {"neighbours": {"Si": {"count": 2, "shortest_Å": 2.31, "mean_Å": 2.42}, "Ta": {"count": 5, "shortest_Å": 2.47, "mean_Å": 2.82}, "W": {"count": 5, "shortest_Å": 2.36, "mean_Å": 2.89}}, "charge_e": 0.43, "volume_Å³": 10.7, "moment_μB": 0.0}, "host_atoms_displaced_over_1_Å_at_the_start": {}, "rise_in_the_cell's_pressure_on_insertion_GPa": 1.77, "estimated_change_at_a_relaxed_volume_eV": {"solution_energy": -0.07, "barrier": -0.07}, "at_the_top": {"neighbours": {"Si": {"count": 1, "shortest_Å": 2.68, "mean_Å": 2.68}, "Ta": {"count": 5, "shortest_Å": 2.86, "mean_Å": 3.01}, "W": {"count": 6, "shortest_Å": 2.46, "mean_Å": 2.78}}, "charge_e": 0.78, "volume_Å³": 11.2, "moment_μB": 0.0, "atoms_near": "W 2.33 0.42 0.67; W -2.55 -0.76 0.20; Si -1.18 -0.71 2.30; W 1.90 -1.95 -0.39; Ta 0.46 2.78 -0.47; W -2.11 1.63 -1.02; W -0.11 1.17 -2.72; Ta -0.59 -2.80 0.77; W 1.25 -1.17 2.42; Ta 0.40 -1.56 -2.53; Ta -1.57 1.86 1.83; Ta 2.48 0.78 -1.86; Si -2.03 -0.47 -2.53"}, "moving_most_across_the_top": "W, 4.6 Å from the guest", "at_the_end": {"neighbours": {"Si": {"count": 1, "shortest_Å": 2.62, "mean_Å": 2.62}, "Ta": {"count": 5, "shortest_Å": 2.8, "mean_Å": 3.0}, "W": {"count": 7, "shortest_Å": 2.56, "mean_Å": 2.93}}, "charge_e": 0.8, "volume_Å³": 11.4, "moment_μB": 0.0}, "jump_Å": 2.44, "neighbours_left_behind": 5, "other_atoms_that_moved_over_1_Å": ["W 2.5", "Si 1.8", "W 1.2"], "band": [[0.0, 0.0], [0.2, 0.37], [0.6, 0.99], [1.2, 1.56], [1.7, 1.52], [1.9, 1.42], [1.9, 1.42], [2.0, 1.57], [2.0, 1.88], [2.3, 2.26], [2.4, 2.02]], "other_bands'_tops_eV": ["2.76", "2.76", "3.27 (unfinished)", "3.50 (unfinished)", "3.52 (unfinished)", "3.71 (unfinished)"], "moved_with_spin": false, "rise_in_the_cell's_pressure_from_start_to_top_GPa": 0.79}}, {"cell": 2, "solution_energy_eV": {"r²SCAN": 1.45, "PBEsol": 1.35, "RPBE": 1.35}, "barrier_eV": {"r²SCAN": 0.67, "PBEsol": 0.65, "RPBE": 0.65}, "top_over_the_element_eV": {"r²SCAN": 2.12, "PBEsol": 2.0, "RPBE": 1.99}, "end_over_start_eV": {"r²SCAN": -0.06, "PBEsol": -0.06, "RPBE": -0.02}, "log10_of_the_hop's_rate_per_s": {"100 °C": {"r²SCAN": 3.9, "PBEsol": 4.1, "RPBE": 4.2, "spread": 0.3}, "400 °C": {"r²SCAN": 8.2, "PBEsol": 8.3, "RPBE": 8.3, "spread": 0.1}}, "in_r²SCAN": {"start's_distance_from_the_void_Å": 2.6, "at_the_start": {"neighbours": {"Si": {"count": 2, "shortest_Å": 2.3, "mean_Å": 2.36}, "Ta": {"count": 7, "shortest_Å": 2.43, "mean_Å": 2.83}, "W": {"count": 2, "shortest_Å": 2.61, "mean_Å": 2.89}}, "charge_e": 0.34, "volume_Å³": 11.2, "moment_μB": 0.0, "atoms_near": "Si 1.07 -1.25 1.60; Si -1.21 1.32 -1.63; Ta 0.55 2.35 0.24; Ta 1.21 -1.97 -1.01; Ta -2.22 -1.04 -0.60; W 1.11 0.43 -2.33; Ta -1.44 -0.28 2.27; Ta 2.88 0.03 0.24; W -0.85 -2.90 0.94; Ta -2.43 2.20 0.56; Ta 1.79 1.14 2.71; Si -0.59 2.16 2.81"}, "host_atoms_displaced_over_1_Å_at_the_start": {}, "rise_in_the_cell's_pressure_on_insertion_GPa": 2.14, "estimated_change_at_a_relaxed_volume_eV": {"solution_energy": -0.1, "barrier": 0.0}, "at_the_top": {"neighbours": {"Si": {"count": 2, "shortest_Å": 2.35, "mean_Å": 2.35}, "Ta": {"count": 7, "shortest_Å": 2.36, "mean_Å": 2.98}, "W": {"count": 2, "shortest_Å": 2.46, "mean_Å": 2.71}}, "charge_e": 0.41, "volume_Å³": 11.1, "moment_μB": 0.0, "atoms_near": "Si 1.08 -0.54 2.02; Si -1.09 1.79 -1.07; Ta 1.59 -1.69 -0.46; Ta -2.28 -0.65 -0.11; W 1.38 0.86 -1.84; Ta 0.63 2.50 0.87; W -0.72 -2.48 1.46; Ta -1.33 0.16 2.73; Ta 3.05 0.48 0.71; Ta -1.39 0.21 -3.22; Si 1.00 -1.53 -3.09"}, "moving_most_across_the_top": "the guest", "at_the_end": {"neighbours": {"Si": {"count": 4, "shortest_Å": 2.42, "mean_Å": 2.61}, "Ta": {"count": 6, "shortest_Å": 2.42, "mean_Å": 2.81}, "W": {"count": 1, "shortest_Å": 2.43, "mean_Å": 2.43}}, "charge_e": 0.47, "volume_Å³": 10.9, "moment_μB": 0.0}, "jump_Å": 2.82, "neighbours_left_behind": 7, "other_atoms_that_moved_over_1_Å": [], "band": [[0.0, 0.0], [0.7], [1.1, 0.14], [1.1, -0.02], [1.1, -0.07], [1.5, 0.18], [2.3, 0.38], [2.6, 0.23], [2.7, 0.0], [2.8, -0.12]], "other_bands'_tops_eV": ["0.55", "0.55", "0.94 (unfinished)", "1.21 (unfinished)", "1.32 (unfinished)"], "moved_with_spin": false, "rise_in_the_cell's_pressure_from_start_to_top_GPa": 0.03}}, {"cell": 3, "doubts": ["Some of these results are doubtful; see the notes after them."], "solution_energy_eV": {"r²SCAN": 0.61, "PBEsol": 0.41, "RPBE": 0.6}, "barrier_eV": {"r²SCAN": 1.03, "PBEsol": 1.09, "RPBE": 1.05}, "top_over_the_element_eV": {"r²SCAN": 1.64, "PBEsol": 1.5, "RPBE": 1.65}, "end_over_start_eV": {"r²SCAN": 0.1, "PBEsol": 0.34, "RPBE": 0.17}, "log10_of_the_hop's_rate_per_s": {"100 °C": {"r²SCAN": -1.1, "PBEsol": -1.8, "RPBE": -1.3, "spread": 0.7}, "400 °C": {"r²SCAN": 5.4, "PBEsol": 5.0, "RPBE": 5.3, "spread": 0.4}}, "host_settled_by_eV": {"r²SCAN": 0.33}, "in_r²SCAN": {"start's_distance_from_the_void_Å": 1.2, "at_the_start": {"neighbours": {"Si": {"count": 3, "shortest_Å": 2.53, "mean_Å": 2.74}, "Ta": {"count": 5, "shortest_Å": 2.49, "mean_Å": 2.72}, "W": {"count": 2, "shortest_Å": 2.64, "mean_Å": 2.9}}, "charge_e": 0.37, "volume_Å³": 12.3, "moment_μB": 0.0}, "host_atoms_displaced_over_1_Å_at_the_start": {"Ta": 1}, "rise_in_the_cell's_pressure_on_insertion_GPa": 1.23, "estimated_change_at_a_relaxed_volume_eV": {"solution_energy": -0.05, "barrier": 0.0}, "at_the_top": {"neighbours": {"Si": {"count": 2, "shortest_Å": 2.28, "mean_Å": 2.36}, "Ta": {"count": 7, "shortest_Å": 2.45, "mean_Å": 3.09}, "W": {"count": 2, "shortest_Å": 2.67, "mean_Å": 2.71}}, "charge_e": 0.47, "volume_Å³": 11.9, "moment_μB": 0.0}, "moving_most_across_the_top": "the guest", "at_the_end": {"neighbours": {"Si": {"count": 2, "shortest_Å": 2.38, "mean_Å": 2.39}, "Ta": {"count": 7, "shortest_Å": 2.47, "mean_Å": 2.84}, "W": {"count": 3, "shortest_Å": 2.82, "mean_Å": 3.06}}, "charge_e": 0.57, "volume_Å³": 10.8, "moment_μB": 0.0}, "jump_Å": 2.63, "neighbours_left_behind": 5, "other_atoms_that_moved_over_1_Å": ["Si 2.1"], "band": [[0.0, 0.0], [0.2, 0.26], [0.3, 0.22], [0.9, 0.39], [1.7], [2.4, 0.16], [2.4, 0.78], [2.4, 0.25], [2.5, 0.28], [2.7, 0.18], [2.6, 0.07]], "other_bands'_tops_eV": ["0.86", "1.05", "1.27", "1.27 (unfinished)", "1.29 (unfinished)", "1.32 (unfinished)"], "moved_with_spin": false, "rise_in_the_cell's_pressure_from_start_to_top_GPa": -0.03}, "notes_on_the_results": {"doubts": ["The host settled by 0.3 eV around this guest, so its cell is no longer quite the one that other guests met."]}}, {"cell": 3, "doubts": ["Some of these results are doubtful; see the notes after them."], "solution_energy_eV": {"r²SCAN": 0.24, "PBEsol": 0.17, "RPBE": 0.36}, "barrier_eV": {"r²SCAN": 1.73, "PBEsol": 1.71, "RPBE": 1.47}, "top_over_the_element_eV": {"r²SCAN": 1.97, "PBEsol": 1.88, "RPBE": 1.83}, "end_over_start_eV": {"r²SCAN": 1.15, "PBEsol": 1.18, "RPBE": 0.91}, "log10_of_the_hop's_rate_per_s": {"100 °C": {"r²SCAN": -10.5, "PBEsol": -10.2, "RPBE": -6.9, "spread": 3.6}, "400 °C": {"r²SCAN": 0.2, "PBEsol": 0.4, "RPBE": 2.2, "spread": 2.0}}, "host_settled_by_eV": {"r²SCAN": 0.33}, "in_r²SCAN": {"start's_distance_from_the_void_Å": 0.9, "at_the_start": {"neighbours": {"Si": {"count": 3, "shortest_Å": 2.44, "mean_Å": 2.47}, "Ta": {"count": 5, "shortest_Å": 2.53, "mean_Å": 3.01}, "W": {"count": 4, "shortest_Å": 2.56, "mean_Å": 2.93}}, "charge_e": 0.49, "volume_Å³": 11.0, "moment_μB": 0.0, "atoms_near": "Si 1.08 1.61 1.48; Si 0.75 -0.73 2.23; Si 0.68 -1.33 -2.03; Ta -1.75 -0.96 1.56; W -1.40 2.03 0.68; Ta -0.44 1.13 -2.26; W 2.22 0.79 -1.12; Ta 1.44 -2.44 0.37; W -2.03 -1.18 -1.81; Ta 0.72 3.34 -0.66; W 3.36 -0.31 1.17; Ta -3.51 0.64 -0.39"}, "host_atoms_displaced_over_1_Å_at_the_start": {"Si": 1}, "rise_in_the_cell's_pressure_on_insertion_GPa": 1.13, "estimated_change_at_a_relaxed_volume_eV": {"solution_energy": -0.04, "barrier": -0.08}, "at_the_top": {"neighbours": {"Si": {"count": 3, "shortest_Å": 2.39, "mean_Å": 2.66}, "Ta": {"count": 6, "shortest_Å": 2.51, "mean_Å": 2.96}, "W": {"count": 4, "shortest_Å": 2.84, "mean_Å": 3.04}}, "charge_e": 0.68, "volume_Å³": 11.5, "moment_μB": 0.0}, "moving_most_across_the_top": "the guest", "at_the_end": {"neighbours": {"Si": {"count": 2, "shortest_Å": 2.31, "mean_Å": 2.6}, "Ta": {"count": 6, "shortest_Å": 2.64, "mean_Å": 2.9}, "W": {"count": 4, "shortest_Å": 2.49, "mean_Å": 2.82}}, "charge_e": 0.59, "volume_Å³": 11.0, "moment_μB": 0.0}, "jump_Å": 2.24, "neighbours_left_behind": 6, "other_atoms_that_moved_over_1_Å": ["Si 1.6", "Si 1.4"], "band": [[0.0, 0.0], [0.1, 0.11], [0.5, 0.68], [0.9, 0.79], [1.2, 0.77], [1.3, 0.77], [1.3, 1.15], [1.4, 1.69], [1.5, 1.74], [2.0, 1.47], [2.2, 1.24]], "other_bands'_tops_eV": ["1.96 (unfinished)", "2.41 (unfinished)", "2.58 (unfinished)", "2.77 (unfinished)", "3.06 (unfinished)"], "moved_with_spin": false, "rise_in_the_cell's_pressure_from_start_to_top_GPa": 0.94}, "notes_on_the_results": {"doubts": ["The host settled by 0.3 eV around this guest, so its cell is no longer quite the one that other guests met."]}}], "run_times": ["a search for paths on the learned potential PET-MAD-S 1.6 (101 atoms): 1,929 s on 16 vCPUs (Intel Xeon).", "r²SCAN relaxations and elastic bands in our DFT code, for a guest in a void, 18 runs (101 atoms): 45 to 220 s each on one H100.", "searches for saddles and their ends with a learned potential, and not DFT, 8 runs (101 atoms): 40 to 98 s each on one shared H100.", "searches for lower electronic states, and single points in r²SCAN, PBEsol and RPBE, in our DFT code, 9 runs (100 to 101 atoms): 42 to 177 s each on one H100.", "a search for paths on the learned potential PET-MAD-S 1.6, 3 runs (101 atoms): 1,347 to 1,480 s each on 4 vCPUs (AMD EPYC).", "r²SCAN relaxation of an element's crystal in our DFT code (1 atoms): 10 s on 8 vCPUs (AMD EPYC).", "PBEsol relaxation of an element's crystal in our DFT code (1 atoms): 8 s on 8 vCPUs (AMD EPYC).", "RPBE relaxation of an element's crystal in our DFT code (1 atoms): 8 s on 8 vCPUs (AMD EPYC).", "searches for lower electronic states, and single points in r²SCAN, PBEsol and RPBE, in our DFT code, 2 runs (100 atoms): 38 to 43 s each on one H200."]}